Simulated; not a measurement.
{"formula": "PbReO4F", "space_group": "C2/m", "property": "spin–orbit splittings at the band edges", "method": {"name": "r²SCAN with spin–orbit coupling", "program": "dft", "known_error": "In our tests on 11 semiconductors with no atom heavier than tellurium, r²SCAN's split-off energies were typically 5% under the measured ones (in Carrier and Wei, arXiv:cond-mat/0403409), while its gaps are usually too narrow, and its spin splittings have had only one test against measurement (Sakano et al., arXiv:1205.3005)."}, "notes": ["The bands, and so the gap, were made self-consistent with spin–orbit coupling, with no atom moved.", "The crystal has an inversion, which with time reversal keeps every level twofold, so no band's spins are split.", "Coordinates of k are in the reciprocal axes of the conventional cell.", "The remaining notes are on the crystal's structure and ground state.", "The gap in r²SCAN+rVV10 is typically 20 to 30% too narrow, by our tests.", "With spin–orbit coupling a gap in r²SCAN+rVV10 is usually too narrow, so it needn't be nearer the real one than the gap without."], "values": {"r²SCAN_gap_without_the_coupling_eV": 3.48, "r²SCAN_gap_with_the_coupling_eV": 3.37, "valence_top_at": "near k = (0.5, 0, 0.21)", "conduction_bottom_at": "zone-boundary point k = (1, 0, −0.5)", "valence_spin_splitting_meV": 0, "valence_spin_splitting_coefficient_α_eV_Å": 0, "conduction_spin_splitting_meV": 0, "conduction_spin_splitting_coefficient_α_eV_Å": 0}, "structure": {"cell": {"a": 9.666, "b": 7.869, "c": 7.353, "beta": 104.49}, "sites": [["Pb", "4i", 0.1902, 0, 0.1286], ["Re", "4i", 0.344, 0, 0.7171], ["O", "4i", 0.2303, 0, 0.4953], ["O", "4i", 0.4827, 0, 0.3007], ["O", "8j", 0.1824, 0.3223, 0.1549], ["F", "4i", 0.0338, 0, 0.8313]], "relaxed_in": "r²SCAN+rVV10", "starting_structure": "a calculated one from the Alexandria database"}, "ground_state": {"method": "r²SCAN+rVV10", "program": "dft", "energy_above_hull_meV_per_atom": 66, "magnetic_order": "none"}, "notes_on_the_results": {"notes": ["Without the coupling, neither edge is a threefold level that lies clear of the other bands, so no split-off energy is given."]}, "run_times": {"this_property": ["r²SCAN single point, 2 runs (14 atoms): 7 s (45 k-points) and 18 s (144 k-points) on 4 vCPUs (AMD EPYC).", "r²SCAN single point with band energies (14 atoms, 45 k-points, bands at 78 k-points): 8 s on 16 vCPUs (AMD EPYC).", "r²SCAN single point with band energies, 2 runs (14 atoms, 45 k-points): 12 s (bands at 30 k-points) and 14 s (bands at 26 k-points) on 4 vCPUs (AMD EPYC).", "r²SCAN+SOC single point with band energies (14 atoms, 45 k-points, with a search for the band edges over many further k-points): 12 s on 16 vCPUs (AMD EPYC).", "Together these used 8.7 vCPU-minutes."]}}